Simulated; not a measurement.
{"formula": "Zr3Ag2", "space_group": "I4/mmm", "property": "electric field gradients and quadrupole couplings", "method": {"name": "r²SCAN", "program": "dft", "known_error": "In our tests on 74 crystals, 83 quadrupole couplings of various elements lay typically 10% from the measured ones, and within 25% four times in five, though small ones can be far off."}, "notes": ["The gradients are for atoms at rest. Vzz is the tensor's principal value of largest size. A coupling is the size of eQVzz/h, for the isotope's tabulated quadrupole moment Q (Stone, IAEA, INDC(NDS)-0833, 2021). A site's number counts its element's sites in the structure's order."], "caution": "Some of these results are doubtful; see the notes after them.", "structure": {"cell": {"a": 3.435, "c": 17.472}, "sites": [["Zr", "2a", 0, 0, 0], ["Zr", "4e", 0, 0, 0.3877], ["Ag", "4e", 0, 0, 0.2069]], "relaxed_in": "r²SCAN", "starting_structure": "a guess, made by putting other elements into a known structure and scaling its cell"}, "values": {"sites": {"Zr1": {"Vzz_1e21_V_per_m2": 6.49, "asymmetry": 0.0, "Vzz_axis": "along c", "isotope": "91Zr", "quadrupole_coupling_size_MHz": 27.6, "highest_NQR_line_MHz": 8.29}, "Zr2": {"Vzz_1e21_V_per_m2": 3.72, "asymmetry": 0.0, "Vzz_axis": "along c (towards a neighbouring Ag)", "isotope": "91Zr", "quadrupole_coupling_size_MHz": 15.8, "highest_NQR_line_MHz": 4.75}, "Ag": {"Vzz_1e21_V_per_m2": -4.47, "asymmetry": 0.0}}}, "ground_state": {"method": "r²SCAN", "program": "dft", "energy_above_hull_meV_per_atom": 44, "magnetic_order": "none"}, "notes_on_the_results": {"notes": ["At Ag, a coarser mesh of k-points may change the gradient by up to a quarter, or by 0.04 × 10²¹ V/m² where it is small."]}, "run_times": {"this_property": ["r²SCAN single point with electric field gradients, 2 runs (5 atoms): 17 s (2,048 k-points) and 25 s (3,888 k-points) on 4 vCPUs (AMD EPYC)."]}}